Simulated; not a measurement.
{"formula": "Ba(BF4)F", "space_group": "Amm2", "property": "relaxed structure and formation energy", "method": {"name": "r²SCAN", "program": "dft", "known_error": "On oxides and halides in our tests, it missed measured formation enthalpies by 0.07 eV per atom and volumes by 1% on average. Its competing phases and elements may have used any of our builds. Put on one zero, their energies agreed within 0.13 meV per atom in nine of ten, but about one magnetic run in fifty ended in another state."}, "notes": ["A learned potential took the relaxation's first steps, and DFT finished it. No distortion of lower symmetry was looked for, except any that an order of spins or orbitals brings, so the crystal may be unstable against one.", "The hull is built from a list of measured and predicted phases of these elements, in the same method. Most of those were relaxed by a learned potential and then loosely by DFT, which in a few left the potential's cell as it was.", "A label such as F1 counts that element's sites, in the structure's order.", "The formation energy is relative to bcc Ba, α-rhombohedral B and F₂ molecules.", "The gap of a halide in r²SCAN is typically 25 to 35% too narrow, by our tests."], "structure": {"cell": {"a": 5.236, "b": 4.814, "c": 7.627}, "sites": [["Ba", "2a", 0, 0, 0], ["B", "2b", 0.5, 0, 0.4177], ["F", "2a", 0, 0, 0.6592], ["F", "4c", 0.2771, 0, 0.3148], ["F", "4e", 0.5, 0.2386, 0.5203]], "relaxed_in": "r²SCAN", "before_relaxation": {"source": "a calculated one from the Alexandria database", "space_group": "Amm2", "cell": {"a": 5.375, "b": 4.887, "c": 7.785}, "sites": [["Ba", "2a", 0, 0, 0], ["B", "2b", 0.5, 0, 0.4091], ["F", "2a", 0, 0, 0.6597], ["F", "4c", 0.2801, 0, 0.3076], ["F", "4e", 0.5, 0.238, 0.5106]]}}, "values": {"formation_energy_eV_per_atom": -3.634, "energy_above_hull_meV_per_atom": 18, "cohesive_energy_eV_per_atom": 5.44, "band_gap_eV": 8.03, "gap_is_direct": false, "least_direct_gap_eV": 8.06, "density_g_per_cm3": 4.2, "volume_Å3_per_atom": 13.73, "magnetic_order": "none", "dimensions_of_bonding": 3, "is_polar": true, "nearest_neighbours_Å": {"B–F": 1.39, "Ba–F": 2.6}, "neighbours": {"Ba": "13 F at 2.60 to 3.15 Å", "B": "4 F (2 at 1.39 and 2 at 1.41 Å)", "F1": "3 Ba (1 at 2.60 and 2 at 2.70 Å)", "F2": "1 B at 1.41 Å and 3 Ba (1 at 2.81 and 2 at 3.15 Å)", "F3": "1 B at 1.39 Å and 2 Ba at 2.91 Å"}, "lowest_mixture_of_other_formulas": [{"formula": "Ba(BF4)2", "space_group": "C2/m", "share_of_atoms": 0.786, "formation_energy_eV_per_atom": -3.502, "structure_is_from": "the Materials Project"}, {"formula": "BaF2", "space_group": "Fm-3m", "share_of_atoms": 0.214, "formation_energy_eV_per_atom": -4.183, "structure_is_from": "the Materials Project"}], "energy_above_that_mixture_meV_per_atom": 13}, "notes_on_the_results": {"notes": ["Through its 13 F, Ba shares faces with 6 Ba, edges with 2 Ba and 4 B, and corners with 2 B. Through its 4 F, B shares edges with 4 Ba, and corners with 2 Ba.", "The crystal lies 18 meV per atom above another structure of this formula, one from our own calculations in space group Pmn2_1. That structure has a formation energy of −3.652 eV per atom and 13.6 Å³ per atom, and is listed with 14 atoms in its primitive cell. On its own mesh of k-points, that structure's gap is 8.7 eV in r²SCAN.", "The relaxed crystal is itself among the listed phases, one from Alexandria.", "No moments survive from a start with parallel spins.", "The band gap is indirect, from a point near k = (0.5, 0.29, 1) to Γ. The least direct gap lies at Γ. Here k is in the reciprocal axes of the conventional cell."]}, "run_times": {"relaxation_and_ground_state": ["The learned potential PET-MAD, first guess at the structure, which DFT may not use (7 atoms): 14 s on 4 vCPUs (AMD EPYC).", "r²SCAN single point, 2 runs (7 atoms): 9 s (90 k-points, spin-polarised) and 12 s (384 k-points) on 4 vCPUs (AMD EPYC).", "r²SCAN relaxation (7 atoms, 90 k-points, 5 steps): 11 s on 4 vCPUs (AMD EPYC).", "r²SCAN single point with band energies, 2 runs (7 atoms, 90 k-points): 5 s (bands at 11 k-points) and 12 s (bands at 109 k-points) on 4 vCPUs (AMD EPYC).", "Together these used 4.2 vCPU-minutes."]}}